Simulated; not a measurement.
{"formula": "Cd3(AsO4)2", "space_group": "P2_1/c", "property": "point defect", "of": {"defect": "interstitial Cd"}, "method": {"name": "HSE06 supercell at one k-point, with the atoms held where r²SCAN left them after a search in PBEsol, and corrected for its size", "program": "VASP 6.6.1, with our DFT code for the band gap and the permittivities, and pydefect 0.10.1 for the correction"}, "notes": ["Charges from +2 to 0 were calculated, in a supercell of 104 atoms whose images lie 10.6 Å apart. There, at one mean-value k-point, away from Γ, VASP relaxed six defect structures with PBEsol, and then, with r²SCAN, the best at each charge that the defect held. A relaxation stops, often at its first step in the second functional, once it is predicted to gain under 4 meV more in the first or 8 meV in the second, and that gain is counted. One that runs out of steps may have up to 50 meV left. The size correction (after Kumagai and Oba) uses a static permittivity of 10.3 to 11.6 by axis.", "Only its likeliest places were calculated, so a lower one may have been missed. Only the nearest neighbours are listed, so longer bonds may be left out.", "The remaining notes are on the crystal's structure and ground state.", "The gap of an oxide of Zn, Cd, In or tetravalent Sn in r²SCAN is often half the real one."], "caution": "Some of these results are doubtful; see the notes after them.", "structure": {"cell": {"a": 9.283, "b": 12.048, "c": 6.634, "beta": 98.36}, "sites": [["Cd", "4e", 0.0513, 0.1165, 0.1557], ["Cd", "4e", 0.2817, 0.0809, 0.666], ["Cd", "4e", 0.356, 0.692, 0.6305], ["As", "4e", 0.082, 0.6366, 0.8922], ["As", "4e", 0.3931, 0.0877, 0.187], ["O", "4e", 0.0764, 0.2043, 0.5972], ["O", "4e", 0.0787, 0.5669, 0.6697], ["O", "4e", 0.1204, 0.5624, 0.1089], ["O", "4e", 0.2115, 0.7345, 0.8759], ["O", "4e", 0.2644, 0.0761, 0.9812], ["O", "4e", 0.2921, 0.1341, 0.3617], ["O", "4e", 0.47, 0.5383, 0.7518], ["O", "4e", 0.477, 0.6813, 0.3457]], "relaxed_in": "r²SCAN", "starting_structure": "a measured one from the Crystallography Open Database"}, "values": {"host_band_gap_eV": 3.5, "stable_charges": [2, 1, 0], "further_charges_may_be_stable": true, "transition_levels": [{"charges": "+2/+1", "above_valence_band_eV": 3.35, "below_conduction_band_eV": 0.15, "kind": "shallow donor"}, {"charges": "+1/0", "above_valence_band_eV": 3.47, "below_conduction_band_eV": 0.04, "kind": "shallow donor"}]}, "ground_state": {"method": "r²SCAN", "program": "our DFT code", "energy_above_hull_meV_per_atom": 0, "magnetic_order": "none"}, "notes_on_the_results": {"notes": ["VASP then ran HSE06 on two of the defect's structures and on the perfect cell, with the atoms held. Those are the states that were stable in r²SCAN or might become so, and the hybrid hasn't tested any other charge. The valence-band top is the perfect cell's highest level, moved by r²SCAN's step from its k-point to the true top, and the gap of 3.5 eV is HSE06's by our DFT code.", "As the Fermi level rises through the gap, the defect's charge goes from +2 to +1, then 0. (+2/+1) is shallow: no deeper state of its electron was found, and a hydrogen-like model with a calculated band mass of 0.32 free-electron masses binds it by roughly 0.15 eV. (+1/0) is shallow: no deeper state of its electron was found, and a hydrogen-like model with a calculated band mass of 0.32 free-electron masses binds it by roughly 0.037 eV. No negative state was found to be stable in the gap.", "Counting from the valence-band top, the study from r²SCAN's energies, in the same gap, has (+2/+1) shallow, about 0.15 eV from the conduction-band bottom by a hydrogen-like model; (+1/0) shallow, about 0.037 eV from the conduction-band bottom by a hydrogen-like model.", "At a charge of +2, it has 6 O at 2.20 to 2.51 Å, and one Cd atom has moved 1.3 Å away from it.", "In HSE06 some of the charge is in a band at a charge of +1, so that state is left out.", "No run was made at a negative charge, since the search stops where PBEsol shows no level of the defect's own for more electrons, so such a state isn't ruled out.", "These further numbers aren't settled. A state at a charge of +1 isn't counted, since some of the charge is in a band. If it is counted, then by HSE06's own states, at +2 and +1, (+2/+1) lies 0.10 eV below the conduction-band bottom. The energy of so spread an electron depends on the cell. At its one k-point, the perfect crystal's lowest empty level lies 0.42 eV above the conduction-band bottom, and the electron gains up to 0.09 eV by exchange with itself.", "A shallow level's depth isn't the hybrid's own, since the model takes its mass and permittivity from the study in r²SCAN. HSE06 often makes so wide a gap too narrow, by a few tenths of an eV or, in the widest, by over 2 eV, so levels may lie further from one edge or both than is given, and one just inside the true gap may be missed."], "on_the_method": {"known_error": "This sort of defect wasn't checked systematically, but donors' levels deeper than 0.1 eV were 0.3 eV from measured ones on average, and anion vacancies' 0.5 eV."}}, "run_times": {"this_property": ["Our DFT code, r²SCAN single point (52 atoms, 12 k-points): 28 s on 4 vCPUs (AMD EPYC).", "Our DFT code, HSE06 single point with band energies (52 atoms, 12 k-points, bands at 1 k-point): 5.1 min on 32 vCPUs (AMD EPYC).", "Our DFT code, r²SCAN single point with band energies (52 atoms, 45 k-points, bands at 4 k-points): 31 s on 16 vCPUs (AMD EPYC).", "Our DFT code, r²SCAN DFPT Γ-point phonons, permittivity and Born charges with their ground state (52 atoms, 24 k-points, further k-points of its own for the field's response): 10 min on 16 vCPUs (AMD EPYC).", "pydefect, finite-size charge corrections, 7 runs: 2 to 3 s each on 4 vCPUs (AMD EPYC), summing to 19 s.", "Its runs, timed or not, include those on the perfect crystal, and the semilocal search for the defect's structures."]}}